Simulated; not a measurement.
{"formula": "WPd2Pt3", "space_group": "P2/m", "property": "orbital make-up of the electronic states", "method": {"name": "r²SCAN, with Löwdin's projections of the states", "program": "our DFT code", "known_error": "In our tests on 61 crystals, our DFT code and VASP agreed within 0.05 eV on a centre and 1 point on a share nine times in ten, but another choice of orbitals often changes a share by 10 to 60% of itself, and typically moves a centre by 0.1 eV, or by 0.3 for an early metal's d and 0.7 for a metal's p."}, "notes": ["Our DFT code projects the states on free atoms' orbitals, made orthogonal by Löwdin's method, and our own script averages over energy, so counts and shares are approximate.", "A shell's centre is the mean energy of the middle 80% of its filled states, over all its element's atoms, and its marks are the means around their 10% and 90% points. Its count includes its share of the bonds, so a formally empty shell has one too.", "Energies are from the Fermi level, and states are counted down to −12 eV, or −17 for W 5d. A shell may have gaps between its marks, so its centre is a mean and needn't be a level. Weight in a distant band can pull a mark far out, and the centre too.", "Densities of states are of both spins, and are converged to about 5%, except beside narrow peaks and in dips. Those at the Fermi level are averaged over about 0.1 eV, so beside a steep edge they take in its tail.", "The rest of the states lies in shells that aren't named, such as most elements' outer s, or in no orbital, as between the atoms. Most metals' empty p shells aren't projected on, so their neighbours' counts and shares take in part of that weight.", "These states are calculated without spin–orbit coupling, which would split Pt 5d and W 5d."], "values": {"filled_shells": {"W 5d": {"electrons_per_atom": 4.8, "centre_eV": -3.52, "lower_mark_eV": -6.4, "upper_mark_eV": -0.6}, "Pd 4d": {"electrons_per_atom": 9.2, "centre_eV": -2.97, "lower_mark_eV": -5.5, "upper_mark_eV": -0.8}, "Pt 5d": {"electrons_per_atom": 8.9, "centre_eV": -3.71, "lower_mark_eV": -6.0, "upper_mark_eV": -1.0}}, "states_at_the_fermi_level_per_eV_per_atom": 0.75, "mean_states_per_eV_per_atom_in_ranges_from_the_fermi_level": {"−1.5 to 0 eV": 1.07, "−0.3 to 0 eV": 0.88, "0 to 0.3 eV": 0.71, "0 to 1.5 eV": 0.66}, "shares_at_the_fermi_level_percent": {"Pt 5d": 39, "Pd 4d": 27, "W 5d": 21, "the rest": 14}, "states_at_the_fermi_level_per_eV_per_atom_of_its_element": {"W 5d": 0.94, "Pd 4d": 0.6, "Pt 5d": 0.57}}, "structure": {"cell": {"a": 4.843, "b": 2.768, "c": 6.771, "beta": 91}, "sites": [["W", "1a", 0, 0, 0], ["Pd", "2m", 0.3305, 0, 0.3307], ["Pt", "1e", 0.5, 0.5, 0], ["Pt", "2n", 0.1577, 0.5, 0.6745]], "relaxed_in": "r²SCAN", "starting_structure": "a calculated one from the Alexandria database"}, "ground_state": {"method": "r²SCAN", "program": "our DFT code", "energy_above_hull_meV_per_atom": 46, "magnetic_order": "none"}, "notes_on_the_results": {"notes": ["Within 1.5 eV of the Fermi level the density of states, per eV and atom and averaged over about 0.1 eV, is highest (1.28) at −0.55 eV. Within 1.5 eV of the Fermi level it is lowest (0.56) at the upper end of that range."]}, "run_times": {"this_property": ["Our DFT code, r²SCAN single point with density of states (6 atoms, 624 k-points, 3,360-point k-mesh for the density of states): 21 s on 16 vCPUs (AMD EPYC)."]}}